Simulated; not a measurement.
{"formula": "Na2ZnV2O7", "space_group": "P-42_1m", "property": "band gap", "method": {"name": "HSE06, without phonons or spin–orbit coupling, but for the values that name the coupling", "program": "dft"}, "notes": ["Coordinates of k are in the reciprocal axes of the conventional cell."], "values": {"band_gap_eV": 4.9, "gap_type": "direct", "valence_top_at": "Z", "conduction_bottom_at": "Z", "least_direct_gap_eV": 4.9, "band_gap_with_spin_orbit_eV": 4.9}, "structure": {"cell": {"a": 8.248, "c": 5.062}, "sites": [["Na", "4e", 0.1639, 0.6639, 0.4915], ["Zn", "2a", 0, 0, 0], ["V", "4e", 0.3548, 0.8548, 0.0776], ["O", "2c", 0, 0.5, 0.7975], ["O", "4e", 0.3526, 0.8526, 0.7527], ["O", "8f", 0.0954, 0.171, 0.7924]], "relaxed_in": "r²SCAN", "starting_structure": "a calculated one from the Materials Project"}, "ground_state": {"method": "r²SCAN", "program": "dft", "energy_above_hull_meV_per_atom": 12, "band_gap_eV": 3.58, "magnetic_order": "none"}, "notes_on_the_results": {"notes": ["The conduction bands are as low at a point near k = (0.33, 0, 0.5), to within 0.01 eV.", "Spin–orbit coupling doesn't change the gap in r²SCAN on this structure, and so is taken not to change HSE06's."], "on_the_method": {"known_error": "In our tests on 35 oxides of early transition metals to which it gave over 4 eV, HSE06's gap was always wider than the measured one, mostly an edge of absorption, by 1.0 eV on average."}}, "run_times": {"this_property": ["HSE06 single point with band energies (24 atoms, 16 k-points, bands at 1 k-point): 33 s on 16 vCPUs (AMD EPYC).", "r²SCAN+SOC single point with band energies (24 atoms, 24 k-points, with a search for the band edges over many further k-points): 80 s on 16 vCPUs (AMD EPYC).", "Together these used 30 vCPU-minutes.", "Of these, the runs added for a study of the band edges with spin–orbit coupling (methods run: r²SCAN+SOC) used 21 vCPU-minutes.", "A calculation may also rest on runs that weren't added for it."]}}